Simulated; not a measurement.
{"formula": "ScRuRhAl", "space_group": "Pmmm", "property": "orbital make-up of the electronic states", "method": {"name": "r²SCAN, with Löwdin's projections of the states", "program": "our DFT code", "known_error": "In our tests on 61 crystals, our DFT code and VASP agreed within 0.05 eV on a centre and 1 point on a share nine times in ten, but another choice of orbitals often changes a share by 10 to 60% of itself, and typically moves a centre by 0.1 eV, or by 0.3 for an early metal's d and 0.7 for a metal's p."}, "notes": ["Our DFT code projects the states on free atoms' orbitals, made orthogonal by Löwdin's method, and our own script averages over energy, so counts and shares are approximate.", "A shell's centre is the mean energy of the middle 80% of its filled states, over all its element's atoms, and its marks are the means around their 10% and 90% points. Its count includes its share of the bonds, so a formally empty shell has one too.", "Energies are from the Fermi level, and states are counted down to −12 eV, or −17 for Sc 3d and Al 3p. A shell may have gaps between its marks, so its centre is a mean and needn't be a level. Weight in a distant band can pull a mark far out, and the centre too.", "Densities of states are of both spins, and are converged to about 5%, except beside narrow peaks and in dips. Those at the Fermi level are averaged over about 0.1 eV, so beside a steep edge they take in its tail.", "The rest of the states lies in shells that aren't named, such as most elements' outer s, or in no orbital, as between the atoms. Most metals' empty p shells aren't projected on, so their neighbours' counts and shares take in part of that weight.", "The d shell of Sc is wide enough to take in part of the neighbours' states, so its weight in the filled states and at the Fermi level can be too high."], "structure": {"cell": {"a": 3.138, "b": 4.332, "c": 4.333}, "sites": [["Sc", "1a", 0, 0, 0], ["Ru", "1d", 0.5, 0, 0.5], ["Rh", "1f", 0.5, 0.5, 0], ["Al", "1g", 0, 0.5, 0.5]], "relaxed_in": "r²SCAN", "starting_structure": "a calculated one from the Alexandria database"}, "values": {"filled_shells": {"Sc 3d": {"electrons_per_atom": 1.8, "centre_eV": -2.46, "lower_mark_eV": -4.5, "upper_mark_eV": -0.7}, "Ru 4d": {"electrons_per_atom": 7.6, "centre_eV": -1.81, "lower_mark_eV": -3.8, "upper_mark_eV": -0.6}, "Rh 4d": {"electrons_per_atom": 8.4, "centre_eV": -2.62, "lower_mark_eV": -4.1, "upper_mark_eV": -1.0}, "Al 3p": {"electrons_per_atom": 2.1, "centre_eV": -3.06, "lower_mark_eV": -5.4, "upper_mark_eV": -0.7}}, "states_at_the_fermi_level_per_eV_per_atom": 0.38, "mean_states_per_eV_per_atom_in_ranges_from_the_fermi_level": {"−1.5 to 0 eV": 1.09, "−0.3 to 0 eV": 0.5, "0 to 0.3 eV": 0.35, "0 to 1.5 eV": 0.22}, "shares_at_the_fermi_level_percent": {"Ru 4d": 29, "Rh 4d": 24, "Al 3p": 17, "Sc 3d": 14, "the rest": 16}, "states_at_the_fermi_level_per_eV_per_atom_of_its_element": {"Sc 3d": 0.22, "Ru 4d": 0.43, "Rh 4d": 0.37, "Al 3p": 0.25}}, "ground_state": {"method": "r²SCAN", "program": "our DFT code", "energy_above_hull_meV_per_atom": 12, "magnetic_order": "none"}, "notes_on_the_results": {"notes": ["Within 1.5 eV of the Fermi level the density of states, per eV and atom and averaged over about 0.1 eV, is highest (1.51) at −1.10 eV. Within 1.5 eV of the Fermi level it is lowest (0.082) at +1.00 eV."]}, "run_times": {"this_property": ["Our DFT code, r²SCAN single point with density of states (4 atoms, 704 k-points, 4,725-point k-mesh for the density of states): 22 s on 4 vCPUs (AMD EPYC)."]}}